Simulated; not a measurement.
{"formula": "Ca8In2Si", "space_group": "Immm", "property": "magnetic ground state among collinear orders", "method": {"name": "r²SCAN", "program": "dft", "known_error": "On metals with no moment on V to Ni or in an f shell in our tests, it told rightly whether a magnet has a net moment or is an antiferromagnet in 4 of 7, gave moments to 7 of 18 that have no magnetic order, and made weak magnets' moments several times too large. Its competing phases and elements may have used any of our builds. Put on one zero, their energies agreed within 0.13 meV per atom in nine of ten, but about one magnetic run in fifty ended in another state."}, "notes": ["The moments are spins alone, and a site's is that within a sphere whose radius is about 0.4 of its atom's shortest bond.", "A label such as Ca1 counts that element's sites, in the structure's order.", "The polarisation is averaged over about 0.1 eV."], "caution": "Some of these results are doubtful; see the notes after them.", "structure": {"cell": {"a": 5.491, "b": 7.391, "c": 17.096}, "sites": [["Ca", "4g", 0, 0.2481, 0], ["Ca", "4i", 0, 0, 0.1981], ["Ca", "8l", 0, 0.2383, 0.3675], ["In", "4j", 0.5, 0, 0.3193], ["Si", "2b", 0, 0.5, 0.5]], "relaxed_in": "r²SCAN", "starting_structure": "a calculated one from the Alexandria database"}, "values": {"magnetic_order": "ferromagnetic", "kind_of_order_is_decided_in_this_method": false, "net_moment_μB_per_formula_unit": 1.52, "magnetisation_T": 0.051, "site_moments_μB": {"Ca1": 0.09, "Ca2": 0.09, "Ca3": 0.05, "Si": -0.04}, "spin_polarisation_at_fermi_level_percent": 23, "list_of_orders": [{"order": "parallel spins", "energy_meV_per_magnetic_atom": 0}, {"order": "no moments", "energy_meV_per_magnetic_atom": 7.4}]}, "ground_state": {"method": "r²SCAN", "program": "dft", "energy_above_hull_meV_per_atom": 78}, "notes_on_the_results": {"notes": ["By their coarse meshes of k-points, the list's energies can be several meV off.", "The magnetic order is undecided, since a rougher run with opposed spins, which are slight within the atomic spheres, ended near or below parallel spins and wasn't followed up. The values are for the lowest of the other states. DFT often gives a metal weak moments that the real one lacks, so this one's may not be real.", "No state is clearly lower than this one, of those found from seven collinear starts. The list's distances and energies, per Ca, are from rougher runs with fewer k-points, on the structure relaxed from parallel spins. With the two compared states relaxed and with the full k-points, the best other state lies 7.3 meV per Ca higher. One rougher run, whose opposed spins are slight within the atomic spheres, ended 0.5 meV per Ca below parallel spins, and isn't counted among the other states. So parallel spins may lead by less or not at all."]}}